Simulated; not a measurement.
{"formula": "La2YBi3", "space_group": "P-3m1", "property": "optical response and colour of a metal", "method": {"name": "r²SCAN+rVV10", "program": "dft", "known_error": "In our tests on 21 metals, its reflectance near 633 nm missed the measured one by 4 percentage points in the median, but by 19 to 28 in copper, TiN and AuAl₂, and in an earlier test by 38 in VN."}, "notes": ["The spectrum is that of independent particles, without local fields or spin–orbit coupling. The free electrons' damping isn't calculated, but taken as 0.1 eV. The transitions between bands are smeared by 0.1 eV, and their lifetimes, which would smooth peaks and dips, are left out.", "A reflectance is a flat surface's at normal incidence, and the colour is that of its mirror reflection in daylight. They and ε are means over polarisations. The film is free-standing and has that mean ε, and the sunlight is AM1.5G. The sphere is far smaller than the wavelength, and a value for a range is a mean over photon energy. The dip is the lowest clear local minimum from 390 to 750 nm, and its place is only rough.", "r²SCAN+rVV10 misplaces the f levels of La, so the transitions from or to them are unreliable."], "caution": "Some of these results are doubtful; see the notes after them.", "structure": {"cell": {"a": 4.61, "c": 11.272}, "sites": [["La", "2d", "1/3", "2/3", 0.3274], ["Y", "1a", 0, 0, 0], ["Bi", "1b", 0, 0, 0.5], ["Bi", "2d", "1/3", "2/3", 0.8445]], "relaxed_in": "r²SCAN+rVV10", "starting_structure": "a calculated one from the Open Quantum Materials Database"}, "values": {"unscreened_plasma_energy_of_free_electrons_eV": null, "polarisation_of_plasmon_and_onset": "none, as they are those of the mean ε", "lowest_plasmon_eV": null, "interband_onset_eV": null, "reflectance_percent": {"450 nm": 40, "550 nm": 39, "633 nm": 39, "650 nm": 39}, "permittivity_at_633_nm": {"ε1": 10, "ε2": 11}, "dip_in_reflectance": {"wavelength_nm": 630, "reflectance_percent": 39}, "interband_ε2": {"0.5 eV": 1.1, "0.75 eV": 7.9, "1 eV": 13, "1.25 eV": 15, "1.5 eV": 12, "2 eV": 11, "3 eV": 13, "5 eV": 9.7}, "colour_CIELAB": {"L*": 69, "a*": 0, "b*": -1, "C*": 1}, "sunlight_absorbed_by_an_opaque_piece_percent": 59, "daylight_through_a_10_nm_film_percent": 34, "width_of_hyperbolic_range_eV": 0.0, "absorption_of_a_small_sphere_in_water_um2_per_um3": {"400 to 700 nm": 11, "700 to 1350 nm": 4.5}, "mean_interband_ε2_from_800_to_2500_nm": 11}, "ground_state": {"method": "r²SCAN+rVV10", "program": "dft", "energy_above_hull_meV_per_atom": 5, "magnetic_order": "none"}, "notes_on_the_results": {"notes": ["In this method it is a semimetal, whose few free carriers depend on how the Fermi level is smeared. Their plasma energy comes out about 1.4 eV, which is too rough to count as a value, and the plasmon gets none either.", "Up to 8 eV, the mean ε₂ of the transitions between bands has local peaks of 15 at 1.2 eV and 14 at 3.4 eV. It is already over 1 at 0.3 eV, the lowest energy that is looked at, so no onset is given.", "The absorption of a small sphere of it in water has no strong, clear peak between 0.5 and 5 eV, but rises to 52 μm² per μm³ by 5 eV. The sphere's plasmon needs ε₁ near −3.5 and a small ε₂.", "The remaining notes are on the crystal's structure and ground state.", "Spin–orbit coupling takes the ground state's density of states at the Fermi level from 0.10 to 0.16 per eV per atom."]}, "run_times": {"this_property": ["r²SCAN+rVV10 single point with independent-particle optics (6 atoms, 400 k-points, 125 bands, k·p interpolation between the k-points): 70 s on 4 vCPUs (AMD EPYC)."]}}